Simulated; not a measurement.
{"formula": "Sr2CoRhO6", "space_group": "C2/m", "property": "relaxed structure and formation energy", "method": {"name": "r²SCAN+U (U = 2.3 eV on Co)", "program": "dft", "known_error": "On oxides and halides with a U in our tests, it missed measured formation enthalpies by 0.03 eV per atom and volumes by 1% on average. Its competing phases and elements may have used any of our builds. Put on one zero, their energies agreed within 0.13 meV per atom in nine of ten, but about one magnetic run in fifty ended in another state."}, "notes": ["A learned potential took the relaxation's first steps, and DFT finished it. No distortion of lower symmetry was looked for, except any that an order of spins or orbitals brings, so the crystal may be unstable against one.", "The hull is built from a list of measured and predicted phases of these elements, in the same method. Most of those were relaxed by a learned potential and then loosely by DFT, which in a few left the potential's cell as it was.", "The energies of the metals with a U, and of O₂, F₂ and Cl₂, each have a shift that is fitted to measured formation enthalpies.", "The states at the Fermi level are averaged over about 0.1 eV.", "A label such as O1 counts that element's sites, in the structure's order.", "The formation energy is relative to fcc Sr (ferromagnetic in r²SCAN, unlike the real metal; the moments lower that metal by about 8 meV per Sr atom), Co's fitted energy, fcc Rh and O₂'s fitted energy.", "The calculation leaves out spin–orbit coupling, which is strong on Rh, and can change or remove the moments, and with them the order and any gap.", "r²SCAN+U can choose the wrong magnetic order, or give one to a crystal that really has none."], "caution": "Some of these results are doubtful; see the notes after them.", "structure": {"cell": {"a": 9.454, "b": 5.559, "c": 5.615, "beta": 126.04}, "sites": [["Sr", "4i", 0.2499, 0, 0.7499], ["Co", "2a", 0, 0, 0], ["Rh", "2d", 0, 0.5, 0.5], ["O", "4i", 0.2451, 0, 0.2001], ["O", "8j", 0.0236, 0.2546, 0.28]], "relaxed_in": "r²SCAN+U (U = 2.3 eV on Co)", "before_relaxation": {"source": "a calculated one from the Alexandria database", "space_group": "P2_1/c", "cell": {"a": 5.67, "b": 5.635, "c": 9.568, "beta": 125.94}, "sites": [["Sr", "4e", 0.2513, 0.0185, 0.7499], ["Co", "2a", 0, 0, 0], ["Rh", "2d", 0.5, 0, 0.5], ["O", "4e", 0.1932, 0.0044, 0.2443], ["O", "4e", 0.26, 0.7237, 0.0269], ["O", "4e", 0.3052, 0.2309, 0.0276]]}}, "values": {"formation_energy_eV_per_atom": -1.952, "energy_above_hull_meV_per_atom": 0, "band_gap_eV": 0.0, "states_at_fermi_level_per_eV_per_atom": 0.23, "unenhanced_sommerfeld_coefficient_mJ_per_K2_per_mol_of_atoms": 0.53, "density_g_per_cm3": 6.03, "volume_Å3_per_atom": 11.93, "magnetic_order": "ferromagnetic", "kind_of_order_is_decided_in_this_method": false, "net_moment_μB_per_formula_unit": 6.0, "dimensions_of_bonding": 3, "is_polar": false, "nearest_neighbours_Å": {"Co–O": 1.89, "Rh–O": 1.94, "Sr–O": 2.55}, "neighbours": {"Sr": "12 O at 2.55 to 3.06 Å [SrO₁₂ cuboctahedron]", "Co": "6 O (2 at 1.89 and 4 at 2.03 Å) [CoO₆ octahedron]", "Rh": "6 O (4 at 1.94 and 2 at 1.97 Å) [RhO₆ octahedron]", "O1": "1 Co at 1.89 Å, 1 Rh at 1.97 Å (Co–O–Rh 165°) and 4 Sr (1 at 2.55, 2 at 2.79 and 1 at 3.06 Å)", "O2": "1 Rh at 1.94 Å, 1 Co at 2.03 Å (Rh–O–Co 170°) and 4 Sr (2 at 2.63, 1 at 2.86 and 1 at 2.89 Å)"}, "shortest_distances_of_other_pairs_Å": {"Sr–Rh": 3.37, "Sr–Co": 3.37, "Sr–Sr": 3.82, "Co–Rh": 3.82}, "lowest_mixture_of_other_formulas": [{"formula": "SrRhO3", "space_group": "Cmcm", "share_of_atoms": 0.5, "formation_energy_eV_per_atom": -1.942, "structure_is_by_analogy": true}, {"formula": "Sr6Co5O15", "space_group": "R3", "share_of_atoms": 0.236, "formation_energy_eV_per_atom": -2.112, "structure_is_from": "the Materials Project"}, {"formula": "SrCo3O6", "space_group": "C2", "share_of_atoms": 0.182, "formation_energy_eV_per_atom": -1.619, "structure_is_by_analogy": true}, {"formula": "SrO2", "space_group": "C2/c", "share_of_atoms": 0.082, "formation_energy_eV_per_atom": -2.196, "structure_is_from": "OQMD"}], "energy_above_that_mixture_meV_per_atom": -8}, "notes_on_the_results": {"notes": ["The crystal's relaxation began in space group P2_1/c with 20 atoms in the primitive cell, and ended within 0.03 Å of the higher symmetry of space group C2/m.", "Through its 12 O, Sr shares faces with 6 Sr, 4 Co and 4 Rh, and corners with 12 Sr. Through its 6 O, Co shares faces with 8 Sr, and corners with 6 Rh. Through its 6 O, Rh shares faces with 8 Sr, and corners with 6 Co.", "The SrO₂ in the mixture lies 9 meV per atom below a measured form, which is in space group I4/mmm (COD 1010114).", "Another structure of this formula, one from our own calculations in space group P-1, lies 1 meV per atom below the crystal, which counts as a tie, and its volume is about 2% larger.", "Occupations of the d shells' natural orbitals, out of 1 for each spin, with U = 2.3 eV on Co: Co, majority 1.00 × 3, 0.98, 0.97 and minority 0.97, 0.35, 0.27, 0.22, 0.18.", "The electrons with a U may settle in several states, and this is the lowest that a search found in this cell.", "Its electrons could fill whole bands, but these overlap the next by at least 0.78 eV.", "The crystal comes out as a metal with its U, which suits insulators: a U favours moments, and an order of charges or orbitals that would open a gap can be missed."]}, "run_times": {"relaxation_and_ground_state": ["The learned potential PET-OMat, first guess at the structure, which DFT may not use (20 atoms): 9 s on 4 vCPUs (Intel Xeon).", "r²SCAN+U single point, 5 runs (20 atoms, spin-polarised): from 11 s to 35 s (both of those: 24 k-points, light settings) on 4 vCPUs (Intel Xeon), summing to 1.9 min.", "r²SCAN+U single point, 26 runs: from 7 s (20 atoms, 120 k-points, light settings) to 4.3 min (40 atoms, 54 k-points, spin-polarised, light settings) on 16 vCPUs, summing to 29 min.", "r²SCAN+U search for the lowest filling of the orbitals, 2 runs (20 atoms, 12 k-points, spin-polarised, light settings): 15 s to 2.6 min each on 4 vCPUs (Intel Xeon).", "r²SCAN+U relaxation, 9 runs: from 52 s (20 atoms, 150 k-points, 7 steps) to 8.9 min (40 atoms, 100 k-points, spin-polarised, 12 steps) on 16 vCPUs, summing to 30 min.", "r²SCAN+U single point with band energies, 2 runs (10 atoms, 9×9×9 k-mesh, spin-polarised): 37 s (bands at 5 k-points) and 55 s (bands at 476 k-points) on 16 vCPUs (Intel Xeon).", "Together these used 16 vCPU-hours."]}}